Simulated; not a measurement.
{"title": "The residual resistivity of TiSi2 (C54) with Sn on sites of Si, 6.2 for each 100 of all its sites, which is 9% of its Si sites", "composition, at.%": {"Ti": 33.3, "Si": 60.5, "Sn": 6.2}, "the perfect crystal": "TiSi2 (C54), Fddd (70)", "series": ["The residual resistivity of TiSi2 (C54) with Sn on sites of Si", "The residual resistivity of TiSi2 (C54) with defects, about 6 for each 100 of all the crystal's sites", "The residual resistivity of silicides with Sn on sites of Si, about 6 for each 100 of all the crystal's sites"], "method": "The Kubo–Greenwood formula, summed by our own script on the levels and velocities of plane-wave PAW DFT in VASP 6.6.1, in r²SCAN, PBEsol and LDA, all on structures that PBEsol relaxed at 400 eV on 2×2×2 k-points. Each method has one self-consistent run on each cell, on 8 other inequivalent k-points, at 400 eV, with a Gaussian smearing of 0.1 eV and the PBE PAW datasets Si, Ti_pv and Sn. The runs have no spin, and no moments were tried. A periodic cell conducts perfectly by itself, so each one's conductivity, as a mean over directions, was summed with an added scattering rate η of 0.1 to 0.5 eV (a Lorentzian's half width), and fitted to 1/(ρ + aη) + cη. The result is the cells' mean ρ, and the extrapolation is our own. The atoms are at rest, so it leaves out phonons, as well as grain boundaries, surfaces, spin–orbit coupling and localisation beyond the cell.", "structures found by": "Three supercells of different shapes each had 70 Ti and 140 Si sites. In each, 13 random Si atoms were replaced by Sn. Each cell was shaken and relaxed on the learned potential PET-MAD, and PBEsol then relaxed its atoms and its cell. The disorder is frozen in, and wasn't annealed. We didn't calculate whether the crystal would hold so much, or would hold it in this form, so a real film may instead have other defects, clusters or a second phase.", "our tests": "We compared about 680 of our results with about 3 defects for each 100 sites, in PBEsol, with the dilute limit by another method and program, which they needn't match exactly. In hosts with ample carriers, about 530 defects with no spin gave a median of 0.99 times that limit, with four fifths between 0.78 and 1.22 times, and all between 0.3 and 2.5. Another 70 weak scatterers, whose limit is under 5 µΩ·cm, gave 0.8 to 2.3 times, and 34 that were run with spin 0.2 to 1.9. In semimetals and other hosts with few carriers, 46 gave 0.1 to 3.3 times. That leaves out the cases that we call unresolved and ten whose guests lay in another place, and no larger amount was compared. The functionals share these errors, so their spread is no bound on them.", "lab check": "This method narrowly passed its lab check on crystals. r²SCAN (or PBEsol, for three with moments) was off by a factor of 1.32 on average, where our limit for passing is 1.35, against the measured residual resistivities of 21 crystals with 2 to 26% of vacancies or solutes. It gave 0.6 to 1.3 times the measured value, but 3.5 times for one nitride whose perfect crystal is unstable. It put in the right order all ten pairs that differ only in amount, and whose measured values differ by over 20%. None had interstitials or exchanged atoms, and none was of NiAl, TiN, Ru, Mo, Rh or Ir.", "doubts": ["Some of these results are doubtful; see the notes after them."], "results": {"r²SCAN": {"the same for the perfect crystal, which should give zero, µΩ·cm": 1.1, "states at the Fermi level, per eV and atom": 0.36, "the perfect crystal's states there": 0.36}}, "the methods' range, as % of their mean": 1, "the resistivity over the number of defects for each 100 of all the sites, µΩ·cm": {"r²SCAN": 2.1}, "each element's rough share of the states at the Fermi level within the atoms' spheres, in r²SCAN, %": {"Ti": 80, "Si": 15, "Sn": 5}, "the first cell": {"vectors, Å": [[-4.839, -12.449, 4.301], [4.843, 4.157, 12.93], [-12.111, 8.309, 4.313]], "atoms, Å": [["Si", -15.78, -3.53, 10.76], ["Si", -14.6, -2.76, 12.91], ["Si", -2.42, -5.48, 8.61], ["Si", -3.62, -3.52, 6.45], ["Si", -2.42, -2.8, 8.61], ["Si", -2.43, 2.83, 8.66], ["Si", -1.23, 0.75, 6.39], ["Si", -1.21, 3.46, 6.51], ["Si", -4.82, -5.49, 12.93], ["Si", -3.67, -7.52, 10.76], ["Si", -3.62, -4.84, 10.77], ["Si", -2.41, -6.91, 12.92], ["Si", -2.39, -1.37, 12.91], ["Si", -1.21, -3.4, 10.76], ["Si", -1.19, -0.69, 10.79], ["Si", -0.01, -2.77, 12.92], ["Si", 0.03, 2.79, 12.94], ["Si", 1.32, 0.68, 10.89], ["Si", 1.19, 3.46, 10.81], ["Si", 2.45, 1.39, 12.96], ["Si", -2.4, -5.51, 17.21], ["Si", -1.23, -7.57, 15.1], ["Si", -1.23, -4.86, 15.04], ["Si", -4.85, -11.08, 4.3], ["Si", -4.83, -5.49, 4.29], ["Si", 1.19, -3.41, 15.04], ["Si", 1.21, -0.7, 15.08], ["Si", -2.47, -6.94, 4.28], ["Si", -2.32, -1.42, 4.2], ["Si", -1.21, -3.44, 2.15], ["Si", -1.2, -0.71, 2.12], ["Si", -12.12, 5.5, 8.62], ["Si", -4.95, -9.7, 8.68], ["Si", -6.11, 0.64, 6.4], ["Si", -4.83, 1.35, 8.59], ["Si", -9.53, -5.55, 12.8], ["Si", -3.56, 4.9, 6.48], ["Si", -8.36, -4.9, 10.7], ["Si", -2.36, 5.5, 8.63], ["Si", -6.01, -3.43, 10.78], ["Si", -5.91, -0.68, 10.68], ["Si", -4.77, -2.81, 12.93], ["Si", -4.8, 2.83, 12.94], ["Si", -3.59, 0.74, 10.77], ["Si", -3.57, 3.42, 10.82], ["Si", -2.39, 1.35, 12.93], ["Si", -2.41, 6.96, 12.93], ["Si", -1.19, 4.88, 10.79], ["Si", -6.03, -4.89, 15.07], ["Si", 0.01, 5.5, 12.92], ["Si", -3.61, -3.43, 15.09], ["Si", -3.53, -0.66, 15.0], ["Si", -2.37, -2.83, 17.23], ["Si", -7.19, -1.31, 4.25], ["Si", -1.18, 0.75, 15.07], ["Si", -1.19, 3.45, 15.04], ["Si", -4.82, -2.78, 4.29], ["Si", -4.75, 2.76, 4.21], ["Si", -3.62, 0.7, 2.12], ["Si", -8.44, -9.02, 6.43], ["Si", -2.45, 1.33, 4.28], ["Si", -7.18, -5.54, 8.61], ["Si", -6.07, -7.55, 6.44], ["Si", -6.01, -4.89, 6.45], ["Si", -4.83, -6.95, 8.6], ["Si", -4.87, -1.45, 8.65], ["Si", -8.62, 4.83, 6.37], ["Si", -8.57, 7.51, 6.49], ["Si", -12.14, -1.43, 12.93], ["Si", -9.67, -2.82, 12.99], ["Si", -9.7, 2.82, 12.95], ["Si", -8.51, 3.59, 10.82], ["Si", -7.15, 1.57, 13.03], ["Si", -7.34, 6.92, 13.05], ["Si", -5.92, 4.73, 10.9], ["Si", -4.81, 5.57, 12.97], ["Si", -9.71, -1.34, 17.3], ["Si", -8.41, -3.4, 15.1], ["Si", -8.55, -0.66, 15.21], ["Si", -7.29, -2.82, 17.25], ["Si", -7.33, 2.87, 17.24], ["Si", -6.11, 0.63, 15.03], ["Si", -6.04, 3.47, 15.09], ["Si", -9.7, 2.84, 4.31], ["Si", -3.61, 4.88, 15.07], ["Si", -3.63, 7.59, 15.09], ["Si", -7.27, 1.41, 4.28], ["Si", -12.14, -5.53, 8.63], ["Si", -10.86, -7.59, 6.44], ["Si", -11.01, -4.78, 6.55], ["Si", -9.66, -6.97, 8.6], ["Si", -9.59, -1.44, 8.5], ["Si", -8.35, -3.51, 6.51], ["Si", -8.48, -0.7, 6.39], ["Si", -7.2, -2.82, 8.6], ["Si", -7.4, 2.64, 8.72], ["Si", -13.35, 0.86, 10.75], ["Si", -1.23, -4.84, 6.46], ["Si", -12.12, 1.38, 12.95], ["Si", -0.02, -1.47, 8.64], ["Si", -10.93, 4.92, 10.79], ["Si", -10.96, 7.6, 10.81], ["Si", -9.72, 5.5, 12.98], ["Si", 2.39, 2.82, 8.75], ["Si", -8.58, 8.98, 10.78], ["Si", -7.28, 9.67, 12.94], ["Si", -0.01, -5.47, 12.93], ["Si", -10.89, 0.83, 15.17], ["Si", -10.91, 3.48, 15.09], ["Si", -9.69, 1.41, 17.26], ["Si", -9.69, 6.96, 17.26], ["Si", -8.49, 4.89, 15.1], ["Si", -8.48, 7.61, 15.14], ["Si", -7.3, 5.56, 17.23], ["Si", -7.27, 11.11, 17.25], ["Si", -6.08, 9.01, 15.09], ["Si", -10.91, -0.7, 19.44], ["Si", -9.74, 5.54, 4.28], ["Si", -14.5, -1.36, 8.5], ["Si", -8.54, 0.72, 19.38], ["Si", -13.37, -0.68, 6.41], ["Si", -12.23, -2.72, 8.52], ["Si", -12.16, 2.83, 8.6], ["Si", -10.94, 0.72, 6.41], ["Si", -10.94, 3.43, 6.45], ["Si", -9.84, 1.4, 8.54], ["Si", -9.78, 6.97, 8.66], ["Ti", -1.22, -6.12, 10.77], ["Ti", -2.43, -8.23, 8.61], ["Ti", -1.22, 2.1, 10.86], ["Ti", -2.42, -0.01, 8.68], ["Ti", -3.63, -6.22, 15.08], ["Ti", 0.02, 4.22, 8.64], ["Ti", -1.2, -2.07, 15.08], ["Ti", -2.41, -4.14, 12.91], ["Ti", -3.63, -2.08, 2.14], ["Ti", 0.01, 0.01, 12.94], ["Ti", -6.1, -10.42, 6.45], ["Ti", 2.42, 4.16, 12.93], ["Ti", -3.63, -6.17, 6.45], ["Ti", -4.89, -8.27, 4.2], ["Ti", -1.18, -2.09, 6.45], ["Ti", -2.43, -4.15, 4.29], ["Ti", 1.2, 2.1, 6.42], ["Ti", -0.02, -0.01, 4.3], ["Ti", -3.57, 6.19, 10.77], ["Ti", -4.74, 4.15, 8.71], ["Ti", -6.04, -2.15, 15.08], ["Ti", -7.23, -4.19, 12.92], ["Ti", -3.57, 2.12, 15.0], ["Ti", -4.78, 0.05, 12.91], ["Ti", -1.2, 6.23, 15.06], ["Ti", -2.4, 4.16, 12.94], ["Ti", -8.4, -6.26, 6.54], ["Ti", -4.83, -4.22, 17.22], ["Ti", -6.08, -2.11, 6.44], ["Ti", -7.17, -4.14, 4.29], ["Ti", -3.58, 2.13, 6.45], ["Ti", -4.88, 0.03, 4.2], ["Ti", -6.02, -6.22, 10.77], ["Ti", -7.25, -8.31, 8.6], ["Ti", -3.6, -2.07, 10.77], ["Ti", -4.82, -4.17, 8.6], ["Ti", -10.86, -2.02, 15.1], ["Ti", -12.24, -4.09, 12.93], ["Ti", -8.49, 2.1, 15.1], ["Ti", -9.75, 0.05, 13.1], ["Ti", -6.05, 6.23, 15.11], ["Ti", -7.27, 4.2, 12.97], ["Ti", -8.47, -2.08, 19.4], ["Ti", -4.81, 8.35, 13.01], ["Ti", -10.98, -2.02, 6.49], ["Ti", -7.33, 0.04, 17.27], ["Ti", -8.54, 2.04, 6.45], ["Ti", -4.85, 4.28, 17.22], ["Ti", -6.01, 6.2, 6.38], ["Ti", -7.3, 4.19, 4.24], ["Ti", -8.43, -2.16, 10.67], ["Ti", -9.61, -4.21, 8.55], ["Ti", -5.97, 2.09, 10.79], ["Ti", -7.23, -0.06, 8.53], ["Ti", 1.21, -2.06, 10.8], ["Ti", -0.01, -4.16, 8.62], ["Ti", -8.47, 10.39, 15.12], ["Ti", -9.66, 8.27, 12.97], ["Ti", -10.94, 2.09, 19.38], ["Ti", -12.07, 0.06, 17.35], ["Ti", -13.34, 2.08, 6.46], ["Ti", -9.71, 4.2, 17.22], ["Ti", -10.93, 6.21, 6.46], ["Ti", -7.28, 8.33, 17.25], ["Ti", -13.39, -2.12, 10.74], ["Ti", -14.54, -4.14, 8.62], ["Ti", -10.95, 2.21, 10.77], ["Ti", -12.2, 0.06, 8.5], ["Ti", -8.58, 6.27, 10.88], ["Ti", -9.76, 4.13, 8.62], ["Sn", -3.67, -9.02, 6.43], ["Sn", -3.63, -0.72, 6.42], ["Sn", 0.01, 1.35, 8.66], ["Sn", -6.07, 3.41, 6.48], ["Sn", -7.27, -1.33, 12.91], ["Sn", -4.82, -1.41, 17.27], ["Sn", -7.27, 5.5, 8.65], ["Sn", -10.91, -3.52, 10.72], ["Sn", -10.94, -0.63, 10.74], ["Sn", -8.43, 0.76, 10.8], ["Sn", -6.04, 7.58, 10.78], ["Sn", -4.83, 1.48, 17.23], ["Sn", -13.32, -0.65, 15.14]]}, "notes_on_the_results": {"doubts": ["In r²SCAN, PBEsol and LDA a higher range of η moves the value by over 20%.", "The perfect crystal should give zero, but gives 1.4 µΩ·cm in PBEsol and 1.4 µΩ·cm in LDA, as the fit can take low transitions between a crystal's own bands for scattering. This value may be too high by about as much."]}, "run_times": ["relaxations with the learned potential PET-MAD, and not DFT, 4 runs (210 atoms): 32 to 42 s each on 4 vCPUs (AMD EPYC, Intel Xeon).", "PBEsol relaxation, in VASP, 4 runs (210 atoms): 601 to 1,517 s each on 32 vCPUs (AMD EPYC, Intel Xeon).", "r²SCAN single point with optical matrix elements, in VASP, 6 runs (210 atoms): 1,801 to 2,865 s each on 32 vCPUs (AMD EPYC, Intel Xeon).", "PBEsol single point with optical matrix elements, in VASP, 6 runs (210 atoms): 1,251 to 2,320 s each on 32 vCPUs (AMD EPYC).", "LDA single point with optical matrix elements, in VASP, 6 runs (210 atoms): 875 to 2,707 s each on 32 vCPUs (AMD EPYC, Intel Xeon)."]}